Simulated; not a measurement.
{"formula": "YMg4Zn2", "space_group": "Cmmm", "property": "orbital make-up of the electronic states", "method": {"name": "r²SCAN, with Löwdin's projections of the states", "program": "our DFT code", "known_error": "In our tests on 61 crystals, our DFT code and VASP agreed within 0.05 eV on a centre and 1 point on a share nine times in ten, but another choice of orbitals often changes a share by 10 to 60% of itself, and typically moves a centre by 0.1 eV, or by 0.3 for an early metal's d and 0.7 for a metal's p."}, "notes": ["Our DFT code projects the states on free atoms' orbitals, made orthogonal by Löwdin's method, and our own script averages over energy, so counts and shares are approximate.", "A shell's centre is the mean energy of the middle 80% of its filled states, over all its element's atoms, and its marks are the means around their 10% and 90% points. Its count includes its share of the bonds, so a formally empty shell has one too.", "In our tests against measurement (in arXiv:1505.05245 and arXiv:2007.11150), r²SCAN put the d states of Zn and Cd 1.6 to 3.2 eV too high.", "Energies are from the Fermi level, and states are counted down to −17 eV. A shell may have gaps between its marks, so its centre is a mean and needn't be a level. Weight in a distant band can pull a mark far out, and the centre too.", "Densities of states are of both spins, and are converged to about 5%, except beside narrow peaks and in dips. Those at the Fermi level are averaged over about 0.1 eV, so beside a steep edge they take in its tail.", "The d shell of Y is wide enough to take in part of the neighbours' states, so its weight in the filled states and at the Fermi level can be too high."], "caution": "Some of these results are doubtful; see the notes after them.", "values": {"filled_shells": {"Y 4d": {"electrons_per_atom": 2.7, "centre_eV": -1.59, "lower_mark_eV": -4.8, "upper_mark_eV": -0.3}, "Zn 3d": {"electrons_per_atom": 10.0, "centre_eV": -7.35, "lower_mark_eV": -7.7, "upper_mark_eV": -7.1}}, "states_at_the_fermi_level_per_eV_per_atom": 0.4, "mean_states_per_eV_per_atom_in_ranges_from_the_fermi_level": {"−1.5 to 0 eV": 0.48, "−0.3 to 0 eV": 0.41, "0 to 0.3 eV": 0.38, "0 to 1.5 eV": 0.4}, "shares_at_the_fermi_level_percent": {"Y 4d": 39, "Zn 3d": 1, "the rest": 60}, "states_at_the_fermi_level_per_eV_per_atom_of_its_element": {"Y 4d": 1.09, "Zn 3d": 0.008}}, "structure": {"cell": {"a": 4.647, "b": 17.327, "c": 3.682}, "sites": [["Y", "2a", 0, 0, 0], ["Mg", "4i", 0, 0.3132, 0], ["Mg", "4j", 0, 0.1646, 0.5], ["Zn", "4j", 0, 0.4303, 0.5]], "relaxed_in": "r²SCAN", "starting_structure": "a calculated one from the Alexandria database"}, "ground_state": {"method": "r²SCAN", "program": "our DFT code", "energy_above_hull_meV_per_atom": 30, "magnetic_order": "none"}, "notes_on_the_results": {"notes": ["Within 1.5 eV of the Fermi level the density of states, per eV and atom and averaged over about 0.1 eV, is highest (0.64) at +1.45 eV. Within 1.5 eV of the Fermi level it is lowest (0.34) at +1.05 eV.", "The rest of the states lies in shells that aren't named, such as most elements' outer s, or in no orbital, as between the atoms. At the Fermi level it is so large that the named shells are a poor description. Most metals' empty p shells aren't projected on, so their neighbours' counts and shares take in part of that weight.", "The remaining notes are on the crystal's structure and ground state.", "The crystal's relaxation moved far from the starting structure."]}, "run_times": {"this_property": ["Our DFT code, r²SCAN single point with density of states (7 atoms, 640 k-points, 4,050-point k-mesh for the density of states): 23 s on 16 vCPUs (AMD EPYC)."]}}